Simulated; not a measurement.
{"formula": "As2Te2Se", "space_group": "R-3m", "property": "band gap under pressure", "method": {"name": "r²SCAN+rVV10, from cells of slightly less and more volume with the shape and atoms relaxed, at 0 K", "program": "dft", "known_error": "In our tests of r²SCAN on nine mostly stiff crystals without moments, the gap's dE/d ln V was on average 1.0 eV from the measured one and its dE/dP 7 meV per GPa, though a soft crystal's error per GPa can be many times that."}, "notes": ["Its molecules, chains or layers are only weakly bound to one another, so the modulus, and any slope per GPa, is rough.", "The slopes leave out spin–orbit coupling, which can change them.", "The remaining notes are on the crystal's structure and ground state.", "Without spin–orbit coupling, a narrow gap in r²SCAN+rVV10 of a compound of Sb, Te, Hg or Tl can be too wide as well as too narrow.", "With spin–orbit coupling a gap in r²SCAN+rVV10 is usually too narrow, so it needn't be nearer the real one than the gap without."], "caution": "Some of these results are doubtful; see the notes after them.", "values": {"gap_slope_with_pressure_meV_per_GPa": -31.8, "gap_slope_with_log_volume_eV": 0.99, "least_direct_gap_slope_with_log_volume_eV": 3.87, "hydrostatic_bulk_modulus_GPa": 31.0}, "structure": {"cell": {"a": 3.954, "c": 29.546}, "sites": [["As", "6c", 0, 0, 0.3898], ["Te", "6c", 0, 0, 0.2221], ["Se", "3a", 0, 0, 0]], "relaxed_in": "r²SCAN+rVV10", "starting_structure": "a calculated one, made by putting other elements into a structure from the Materials Project or the Crystallography Open Database and relaxing it with the learned potential PET-OMat"}, "ground_state": {"method": "r²SCAN+rVV10", "program": "dft", "energy_above_hull_meV_per_atom": 1, "band_gap_eV": 0.6, "band_gap_with_spin_orbit_eV": 0.42, "magnetic_order": "none"}, "notes_on_the_results": {"notes": ["With 2% less and more volume (steps of 0.02 in ln V), and the shape and atoms relaxed, the pressure changes by +0.69 and −0.55 GPa, which is a bulk modulus of 31.0 GPa. Each 1% of volume changes a by 0.14% and c by 0.73%.", "The r²SCAN+rVV10 gap changes by −20 meV when squeezed and by +19 meV when stretched, so dE/d ln V is 0.99 eV and dE/dP is −31.8 meV per GPa.", "The least direct gap changes by −79 meV when squeezed and by +76 meV when stretched, so its dE/d ln V is 3.87 eV and its dE/dP is −124.7 meV per GPa.", "A slope of under 1 eV in the volume is within the method's error, so even its sign is unsure."]}, "run_times": {"this_property": ["r²SCAN+rVV10 relaxation in a fixed cell, 5 runs (5 atoms, 392 k-points): from 7 s (1 step) to 21 s (4 steps) on 16 vCPUs, summing to 64 s.", "r²SCAN+rVV10 single point with band energies, 3 runs (5 atoms): from 13 s (200 k-points, bands at 41 k-points) to 20 s (242 k-points, bands at 40 k-points) on 4 vCPUs, summing to 47 s.", "Together these used 20 vCPU-minutes."]}}